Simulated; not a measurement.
{"material": "amorphous Si₃N₄", "defect": "Cl in place of N", "method": "These results are calculated by density functional theory, in the hybrid HSE06 unless a key names another functional. The film is modelled by 6 periodic cells, with no surface, which were chosen from 32 for a low energy, a wide gap and few dangling bonds. First learned NEP potentials quenched them from the melt at about 20 K/ps and a chosen density, with springs against gas molecules, and the learned PET-MAD-S 1.6 annealed those. r²SCAN then aged each by keeping whichever of over 100 local disturbances lowered it, and r²SCAN+rVV10 relaxed it to zero stress. Plain r²SCAN then relaxed its atoms once more. Each site is a random N atom of a cell. The film only relaxes about the defect, and isn't melted or annealed with it, so an impurity that was there during growth may be bonded otherwise. Our plane-wave PAW DFT code relaxed each charge at fixed volume and spin, first in r²SCAN (500 eV) from distorted starts and from the neighbouring charges' structures, and then in HSE06 (450 eV) from the best of those, at Γ. Spin–orbit coupling and zero-point motion are left out. Charged cells have Kumagai and Oba's correction, and vertical levels that of Gake et al., both in our own code, with the film's dielectric constants from perturbation theory in r²SCAN, at Γ in one to three of its cells.", "known_error": "In our tests, mostly on vacancies, H and main-group guests in oxides and nitrides, a site's thermodynamic level in HSE06 moved by 0.05 eV in VASP at the same structures (root mean square), by 0.2 in a cell four times as large, and by 0.2 with 60% more starts, which moved a mean of six sites by 0.1. Most hardly moved, and a few by 1 eV or more. Those starts moved HSE06's vertical levels by 0.4 eV, and formation energies in both HSE06 and r²SCAN by 0.2, apart from two sites in Si₃N₄. Where we compared them, HSE06's gaps of such cells lay from about 1.5 eV under measured ones (SiO₂ and AlN) to about 1 over (Nb₂O₅), so whether a level near an edge is in a real film's gap isn't settled.", "check_against_measurements": "We found no measured level of an identified defect in an amorphous nitride. In HSE06, eleven vertical levels in amorphous oxides were 0.9 eV from measured absorption, photoemission and detrapping energies (root mean square), which misses our bar of 0.6, though an absorption also has the attraction that these leave out. The error in a change was 1.2 eV, against 2.1 for predicting none. HSE06's thermodynamic levels in two silicate glasses failed against redox potentials in melts: under 80% of pairs were in order, and changes were worse than predicting none. A melt compensates each charge and these cells don't, and the errors follow the defect's charge, by about 1 eV for each unit.", "warnings": ["Some of these results are doubtful; see the notes after them."], "definitions": "A level is the Fermi level at which two relaxed charges are equal in energy, whatever barrier lies between them. A vertical level keeps the atoms of its first charge, and has no attraction between electron and hole. Each method's edges are its own highest filled and lowest empty levels of the same cell with nothing added. They can be tail states, and they and the film's own traps can lie on the miscoordinated atoms that a fast quench leaves. U is the level at which a charge gains an electron less that at which it loses one. It is given only at sites where every carrier is on or beside the defect, so its mean needn't be the difference of the mean levels. A carrier counts as spread if under about half of it lies in a sphere of 15 atoms' volume. So small a cell can't hold a shallow, hydrogen-like state. A state with no unpaired electron is spin-restricted. Each method has its own state of each charge, which is the lowest that it found, except that one with a spread carrier has to be 0.7 eV lower to count, and one with a carrier trapped elsewhere 0.5 eV. Charges that weren't tried can be lower, as the film itself can trap further carriers. A bond is any contact within 0.45 Å of the covalent radii's sum that no third atom bridges at over 80°. Formation energies have the Fermi level at the method's own valence edge, and exchange atoms with Cl₂ molecules and N₂ molecules. They leave out what the glass itself gained, where undoing the defect shows a gain. An atom's spin or share is that in its Voronoi cell.", "charges_tried": ["+2", "+1", "0", "−1"], "site": "1 of 6", "place_angstrom": [4.31, 4.57, 7.54], "bonds_of_the_N_that_was_there_in_r2scan": "Si at 1.72, Si at 1.74, Si at 1.80 Å", "the_host_cells_atoms_by_number_of_bonds_in_r2scan": {"N": {"2": 2, "3": 59, "4": 3}, "Si": {"4": 47, "5": 1}}, "structure_before_relaxing_made_from_the_r2scan_host": {"lattice_angstrom": [[10.575, -0.064, 0.261], [-0.064, 10.598, 0.263], [0.263, 0.264, 11.013]], "positions_angstrom": {"N1": [5.86, 10.84, 11.1], "N2": [1.04, 10.21, 10.11], "N3": [1.37, 6.85, 0.72], "N4": [6.43, 2.37, 1.78], "N5": [6.8, 9.66, 8.43], "N6": [8.39, 6.2, 10.45], "N7": [9.11, 1.7, 3.11], "N8": [3.41, 5.21, 10.64], "N9": [2.42, 2.71, 6.55], "N10": [6.67, 8.37, 11.04], "N11": [2.14, 8.82, 8.37], "N12": [10.57, 7.93, 3.21], "N13": [2.46, 6.14, 8.75], "N14": [5.8, 4.85, 0.33], "N15": [7.61, 4.13, 3.67], "N16": [10.26, 10.36, 1.89], "N17": [6.0, 1.8, 7.98], "N18": [4.03, 0.7, 6.29], "N19": [7.78, 2.88, 6.27], "N20": [1.61, 2.52, 3.01], "N21": [7.38, 2.46, 10.07], "N22": [0.66, 5.0, 5.82], "N23": [8.38, 9.47, 3.97], "N24": [6.26, 0.21, 5.34], "N25": [8.85, 6.24, 7.53], "N26": [10.48, 2.3, 5.57], "N27": [8.78, 1.52, 8.12], "N28": [8.35, 6.68, 4.36], "N29": [3.2, 0.76, 8.81], "N30": [2.04, 1.33, 0.42], "N31": [7.31, 10.53, 1.84], "N32": [10.16, 8.44, 5.83], "N33": [1.06, 0.19, 6.83], "N34": [1.49, 5.61, 3.24], "N35": [4.04, 6.52, 1.69], "N36": [0.43, 5.0, 10.42], "N37": [5.37, 7.15, 4.33], "N38": [10.44, 2.09, 10.45], "N39": [3.53, 3.65, 1.97], "N40": [6.86, 6.54, 2.11], "N41": [10.54, 3.8, 8.13], "N42": [7.3, 8.27, 6.18], "N43": [0.49, 6.99, 7.58], "N44": [6.46, 5.39, 5.93], "N45": [9.54, 5.72, 2.01], "N46": [3.12, 4.54, 4.73], "N47": [3.68, 8.89, 10.78], "N48": [2.29, 3.32, 9.22], "N49": [8.63, 10.54, 10.34], "N50": [7.07, 4.43, 8.45], "N51": [9.64, 9.11, 8.41], "N52": [4.94, 8.86, 2.1], "N53": [4.69, 2.59, 10.42], "N54": [8.99, 0.14, 5.95], "N55": [4.15, 0.78, 2.23], "N56": [5.3, 2.98, 5.49], "N57": [2.66, 7.0, 5.89], "N58": [3.76, 9.32, 4.57], "N59": [6.28, 6.78, 8.38], "N60": [2.3, 9.06, 2.24], "N61": [4.75, 8.52, 6.75], "N62": [8.3, 3.71, 0.99], "N63": [0.56, 10.64, 4.13], "Si64": [5.8, 1.62, 9.67], "Si65": [0.72, 9.53, 2.73], "Si66": [7.63, 9.87, 5.49], "Si67": [2.42, 4.09, 3.21], "Si68": [3.72, 9.75, 2.94], "Si69": [4.95, 8.96, 0.35], "Si70": [2.12, 7.3, 7.59], "Si71": [2.7, 9.78, 9.67], "Si72": [0.77, 0.85, 11.01], "Si73": [4.17, 4.9, 0.93], "Si74": [7.39, 2.81, 8.03], "Si75": [10.58, 10.13, 5.98], "Si76": [6.89, 6.89, 5.23], "Si77": [8.92, 1.62, 9.87], "Si78": [9.34, 8.07, 4.35], "Si79": [0.84, 3.38, 6.35], "Si80": [9.26, 5.02, 0.46], "Si81": [5.87, 5.29, 7.54], "Si82": [10.4, 5.42, 7.49], "Si83": [5.35, 7.23, 2.63], "Si84": [7.79, 5.95, 8.82], "Si85": [7.97, 2.89, 2.5], "Si86": [0.63, 3.56, 9.45], "Si87": [6.81, 3.87, 5.22], "Si88": [6.26, 8.34, 7.6], "Si89": [1.91, 5.74, 4.95], "Si90": [9.7, 7.76, 7.34], "Si91": [5.56, 1.5, 6.33], "Si92": [8.32, 10.19, 8.65], "Si93": [6.71, 3.36, 0.37], "Si94": [8.81, 0.06, 2.5], "Si95": [3.34, 4.7, 8.97], "Si96": [7.46, 9.94, 11.36], "Si97": [8.1, 5.7, 3.0], "Si98": [3.16, 2.06, 9.98], "Si99": [0.45, 6.52, 2.19], "Si100": [6.74, 6.39, 0.4], "Si101": [1.89, 6.0, 10.43], "Si102": [9.05, 1.78, 6.37], "Si103": [2.88, 2.01, 1.82], "Si104": [3.81, 3.69, 6.05], "Si105": [0.2, 1.76, 3.68], "Si106": [4.66, 10.0, 5.84], "Si107": [2.61, 1.06, 7.12], "Si108": [0.65, 9.73, 8.48], "Si109": [2.79, 7.73, 1.17], "Si110": [4.08, 7.78, 5.33], "Si111": [5.81, 0.81, 1.54], "Cl112": [4.31, 4.57, 7.54]}}, "gap_in_hse06_ev": 4.44, "gap_in_r2scan_ev": 3.48, "levels": [{"charges": "+2/+1", "above_valence_edge_in_hse06_ev": 2.37, "below_conduction_edge_in_hse06_ev": 2.06, "above_valence_edge_in_r2scan_ev": 1.64, "notes_on_hse06": ["Here the spin changes on the atoms beside the Cl, and hardly on the Cl itself."]}, {"charges": "+1/0", "above_valence_edge_in_hse06_ev": 2.05, "below_conduction_edge_in_hse06_ev": 2.38, "above_valence_edge_in_r2scan_ev": 1.45, "notes_on_hse06": ["Here the spin changes on the atoms beside the Cl, and hardly on the Cl itself."]}, {"charges": "0/−1", "above_valence_edge_in_hse06_ev": 3.16, "below_conduction_edge_in_hse06_ev": 1.28, "above_valence_edge_in_r2scan_ev": 2.29, "notes_on_hse06": ["Here a carrier lies mainly on the film's atoms beyond the defect's first neighbours at charge −1, in a trap that the film has anyway or that the defect made."]}, {"charges": "+2/0", "above_valence_edge_in_hse06_ev": 2.21, "below_conduction_edge_in_hse06_ev": 2.22, "above_valence_edge_in_r2scan_ev": 1.55}], "vertical_levels": [{"from_charge": "+1", "to_charge": "+2", "above_valence_edge_in_hse06_ev": 0.71, "below_conduction_edge_in_hse06_ev": 3.72}, {"from_charge": "+1", "to_charge": "0", "above_valence_edge_in_hse06_ev": 3.82, "below_conduction_edge_in_hse06_ev": 0.62}, {"from_charge": "0", "to_charge": "+1", "above_valence_edge_in_hse06_ev": -0.13, "below_conduction_edge_in_hse06_ev": 4.56, "notes_on_hse06": ["Here it lies within the valence band."]}], "u_by_charge_in_hse06_ev": {"+1": -0.32}, "states_in_hse06": [{"charge": "+2", "unpaired_electrons": 0, "lowest_of_the_charges_tried_at_fermi_levels": "below 2.21 eV", "formation_energy_in_hse06_ev": 0.8, "formation_energy_in_r2scan_ev": 2.15, "correction_included_in_hse06_ev": 0.94, "bonds_of_the_added_Cl": "Si at 2.08, Si at 2.18 Å", "unpaired_electrons_tried_in_either_method": [0], "starts": {"HSE06": 2, "r²SCAN": 8}, "largest_force_ev_per_angstrom": 0.03, "relaxed_positions_of_atoms_that_moved_over_0.15_angstrom": {"N8": [3.19, 5.09, 10.98], "N9": [2.3, 2.59, 6.57], "N13": [2.65, 6.0, 8.91], "N18": [4.01, 1.0, 6.05], "N19": [7.6, 2.7, 6.19], "N43": [0.6, 6.9, 7.65], "N46": [3.02, 4.2, 4.67], "N50": [7.23, 4.48, 8.42], "N53": [4.54, 2.81, 10.12], "N56": [5.34, 2.94, 5.24], "N57": [2.8, 6.85, 5.95], "N61": [4.74, 8.68, 6.77], "Si70": [2.25, 7.14, 7.69], "Si81": [6.18, 5.4, 7.47], "Si84": [7.9, 6.04, 8.87], "Si89": [2.01, 5.59, 4.99], "Si91": [5.93, 1.64, 6.23], "Si95": [3.39, 4.43, 9.45], "Si98": [3.07, 1.95, 9.91], "Si104": [3.65, 2.83, 5.49]}}, {"charge": "+1", "unpaired_electrons": 1, "carriers": "on or beside the defect", "formation_energy_in_hse06_ev": 3.17, "formation_energy_in_r2scan_ev": 3.79, "correction_included_in_hse06_ev": 0.31, "bonds_of_the_added_Cl": "Si at 2.09, Si at 2.22, Si at 2.36 Å", "atoms_with_most_spin": [{"atom": "Si95", "spin": 0.56, "from_the_added_atom_angstrom": 2.4, "bonds": "N at 1.70, N at 1.77, N at 1.78, Cl at 2.36 Å"}, {"atom": "Cl112", "spin": 0.11}], "other_minima": [{"uncorrected_energy_over_this_in_hse06_ev": -0.32, "unpaired_electrons": 1, "carriers": "some trapped elsewhere in the film"}], "unpaired_electrons_tried_in_either_method": [1], "starts": {"HSE06": 2, "r²SCAN": 12}, "largest_force_ev_per_angstrom": 0.017, "relaxed_positions_of_atoms_that_moved_over_0.15_angstrom": {"N3": [1.27, 6.99, 0.72], "N8": [3.06, 5.14, 11.07], "N13": [2.64, 6.18, 8.96], "N46": [3.04, 4.48, 4.57], "N56": [5.33, 2.9, 5.31], "Si67": [2.29, 4.08, 3.08], "Si73": [4.1, 4.92, 1.08], "Si81": [6.14, 5.37, 7.46], "Si95": [3.45, 4.69, 9.48], "Si101": [1.77, 6.08, 10.5], "Si104": [3.71, 3.34, 5.55], "Cl112": [4.17, 4.73, 7.23]}}, {"charge": "0", "unpaired_electrons": 0, "carriers": "on or beside the defect", "lowest_of_the_charges_tried_at_fermi_levels": "above 2.21 eV and below 3.16 eV", "formation_energy_in_hse06_ev": 5.23, "formation_energy_in_r2scan_ev": 5.25, "bonds_of_the_added_Cl": "Si at 2.06, Si at 2.31, Si at 2.43 Å", "shortest_new_or_shortened_unbridged_contacts_between_the_films_cations": ["Si81–Si95 at 2.53 Å"], "other_minima": [{"uncorrected_energy_over_this_in_hse06_ev": -0.1, "unpaired_electrons": 0, "carriers": "some trapped elsewhere in the film"}], "unpaired_electrons_tried_in_either_method": [0, 2], "starts": {"HSE06": 2, "r²SCAN": 19}, "largest_force_ev_per_angstrom": 0.009, "relaxed_positions_of_atoms_that_moved_over_0.15_angstrom": {"N8": [3.31, 5.29, 10.84], "N9": [2.38, 2.57, 6.35], "N13": [2.67, 6.23, 8.82], "N20": [1.49, 2.49, 2.86], "N34": [1.38, 5.62, 3.12], "N44": [6.46, 5.34, 6.14], "N46": [2.97, 4.42, 4.43], "N48": [2.46, 3.44, 9.19], "N50": [7.2, 4.43, 8.55], "N56": [5.29, 2.89, 5.35], "N57": [2.59, 7.05, 5.75], "N59": [6.39, 6.83, 8.48], "Si67": [2.22, 4.07, 2.96], "Si81": [5.8, 5.27, 7.93], "Si95": [3.68, 4.83, 9.24], "Si104": [3.67, 3.36, 5.51], "Cl112": [3.81, 4.94, 6.82]}}, {"charge": "−1", "unpaired_electrons": 1, "carriers": "some trapped elsewhere in the film", "lowest_of_the_charges_tried_at_fermi_levels": "above 3.16 eV", "formation_energy_in_hse06_ev": 8.39, "formation_energy_in_r2scan_ev": 7.53, "correction_included_in_hse06_ev": 0.43, "bonds_of_the_added_Cl": "Si at 2.06, Si at 2.20 Å", "atoms_with_most_spin": [{"atom": "Si104", "spin": 0.6, "from_the_added_atom_angstrom": 2.9, "bonds": "N at 1.72, N at 1.77, N at 1.82 Å"}], "trapped_pairs": [{"what": "a pair of electrons", "mainly_on": [{"atom": "Si96", "share": 0.53, "from_the_added_atom_angstrom": 7.5, "bonds": "N at 1.80, N at 1.93, N at 1.95 Å"}]}], "other_minima": [{"uncorrected_energy_over_this_in_hse06_ev": 0.6, "unpaired_electrons": 1}, {"uncorrected_energy_over_this_in_hse06_ev": 1.13, "unpaired_electrons": 1, "carriers": "on or beside the defect"}], "unpaired_electrons_tried_in_either_method": [1], "starts": {"HSE06": 3, "r²SCAN": 30}, "largest_force_ev_per_angstrom": 0.018, "relaxed_positions_of_atoms_that_moved_over_0.15_angstrom": {"N1": [5.51, 11.13, 11.1], "N8": [3.16, 5.12, 10.97], "N13": [2.64, 6.03, 8.89], "N20": [1.45, 2.54, 2.89], "N46": [3.03, 4.37, 4.6], "N48": [2.15, 3.25, 9.24], "N49": [8.49, 10.53, 10.42], "N53": [4.48, 2.95, 10.04], "N56": [5.33, 2.91, 5.33], "Si64": [5.69, 1.78, 9.66], "Si67": [2.28, 4.09, 3.09], "Si69": [5.07, 9.14, 0.31], "Si70": [2.23, 7.18, 7.69], "Si81": [6.13, 5.37, 7.47], "Si95": [3.4, 4.43, 9.45], "Si96": [8.17, 9.33, 11.73], "Si104": [3.58, 2.84, 5.13]}}], "notes_on_the_results": {"warnings": ["In Si₃N₄, in both HSE06 and r²SCAN, a longer search lowered a few sites of defects in place of N by 2 eV or more, as the network rebonded about them, so these formation energies are the least settled."]}}